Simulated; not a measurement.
{"formula": "CeAc2UN4", "space_group": "P2/m", "property": "band gap", "method": {"name": "HSE06, without phonons or spin–orbit coupling", "program": "dft", "known_error": "In our tests HSE06 left no gap in two magnets that are measured to have one of about 1 eV or more."}, "notes": ["The calculation keeps the crystal's symmetry, so it could miss a gap that needs orbitals or charges to order, or atoms to pair.", "The remaining notes are on the crystal's structure and ground state.", "r²SCAN leaves the 4f electron of trivalent Ce at the Fermi level, which can make an insulator a metal. A partly filled 4f shell has several states in r²SCAN, and a calculation can end in one that is up to 0.1 eV per atom above the lowest.", "A partly filled 5f shell has several states in r²SCAN, and a calculation can end in one that is up to 0.1 eV per atom above the lowest, with another gap and another ranking of the magnetic orders. In our tests, r²SCAN's volumes for metals with moments on uranium ran from 4% too small to 7% too large. In our tests against measurement, r²SCAN bound U₂N₃ too strongly, by 0.12 to 0.15 eV per atom, though it had UN's formation energy right.", "DFT can miss strong correlation in the 5f bands of uranium, so the real states at the Fermi level may be quite different.", "r²SCAN can give a metal moments that are too large, or that the real one lacks, and can choose the wrong order."], "caution": "Some of these results are doubtful; see the notes after them.", "structure": {"cell": {"a": 6.317, "b": 3.653, "c": 6.473, "beta": 108.71}, "sites": [["Ce", "1a", 0, 0, 0], ["Ac", "1f", 0, 0.5, 0.5], ["Ac", "1g", 0.5, 0, 0.5], ["U", "1e", 0.5, 0.5, 0], ["N", "2m", 0.2883, 0, 0.8058], ["N", "2n", 0.2622, 0.5, 0.1981]], "relaxed_in": "r²SCAN", "starting_structure": "a calculated one from the Alexandria database"}, "values": {"band_gap_eV": 0.0, "sizes_of_the_largest_moments_within_atomic_spheres_μB": {"U": 0.91, "Ce": 0.86}}, "ground_state": {"method": "r²SCAN", "program": "dft", "energy_above_hull_meV_per_atom": 5, "band_gap_eV": 0.0, "band_gap_with_spin_orbit_eV": 0.0, "magnetic_order": "antiferromagnetic"}, "notes_on_the_results": {"notes": ["The moments change markedly in HSE06: one on U is 0.91 μB and has turned over, against 0.83 μB in r²SCAN.", "The remaining notes are on the crystal's structure and ground state.", "The ground state's moments on uranium are the spins alone, without the orbital moments that spin–orbit coupling brings. The real moments on uranium, and their order, may be quite different, and in many such metals they vanish."]}, "run_times": {"this_property": ["HSE06 single point with band energies, 2 runs (16 atoms, 40 k-points, bands at 9 k-points, spin-polarised): 29 to 31 min each on 32 vCPUs (Intel Xeon).", "PBEsol+U single point, 3 runs (16 atoms, 8 k-points, spin-polarised): 18 to 76 s each on 4 vCPUs (Intel Xeon), summing to 2.0 min.", "PBEsol+U search for the lowest filling of the orbitals (16 atoms, 8 k-points, spin-polarised, light settings): 36 s on 4 vCPUs (Intel Xeon).", "Together these used 32 vCPU-hours."]}}